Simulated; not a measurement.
{"formula": "Ba2SrZn3", "space_group": "P4/mmm", "property": "plasma frequency and Fermi velocity", "method": {"name": "r²SCAN", "program": "The DFT code and BoltzTraP2 26.3.1", "known_error": "In our tests on 28 metals, its plasma frequencies missed the measured ones by 13% in the median and were mostly too high, most of all in the magnets Fe and FeSn, at 1.7 and 2.6 times the measured."}, "notes": ["BoltzTraP2 interpolated the bands from 115 irreducible k-points. The sums over the Fermi surface are at 300 K, without spin–orbit coupling. The plasma frequency is Drude's, unscreened. All electrons are taken to have one mean free path λ, which isn't calculated. Correlations that make electrons heavier are left out."], "structure": {"cell": {"a": 4.009, "c": 12.017}, "sites": [["Ba", "2g", 0, 0, 0.328], ["Sr", "1a", 0, 0, 0], ["Zn", "1d", 0.5, 0.5, 0.5], ["Zn", "2h", 0.5, 0.5, 0.1527]], "relaxed_in": "r²SCAN", "starting_structure": "a calculated one from the Alexandria database"}, "values": {"plasma_frequency_eV": 4.37, "rms_fermi_velocity_1e5_m_per_s": 5.99, "resistivity_times_mean_free_path_1e-16_ohm_m2": 16.1, "lowest_plasma_frequency_eV": 4.02, "highest_plasma_frequency_eV": 4.54, "resistivity_times_mean_free_path_along_best_axis_1e-16_ohm_m2": 14.4, "resistivity_times_mean_free_path_along_worst_axis_1e-16_ohm_m2": 21.2}, "ground_state": {"method": "r²SCAN", "program": "dft", "energy_above_hull_meV_per_atom": 42, "magnetic_order": "none"}, "notes_on_the_results": {"notes": ["The plasma frequency is 4.54 eV in the ab plane and 4.02 along c, with a root mean square of 4.37. On their own k-mesh, these sums have 0.66 states per eV and atom at the Fermi level.", "The resistivity times λ is 14.4 × 10⁻¹⁶ Ω m² in the ab plane and 21.2 along c, with a harmonic mean of 16.1."]}, "run_times": {"this_property": ["r²SCAN single point with band energies, 2 runs (6 atoms, 256 k-points): 16 s (bands at 50 k-points) and 17 s (bands at 115 k-points) on 4 vCPUs (AMD EPYC).", "r²SCAN single point with band energies (6 atoms, 256 k-points, bands at 320 k-points): 10 s on 16 vCPUs (AMD EPYC).", "BoltzTraP2, band interpolation and Boltzmann transport, 2 runs (6 atoms, 8 bands): 8 s (50 irreducible k-points) and 8 s (115 irreducible k-points) on 4 vCPUs (AMD EPYC).", "Together these used 5.9 vCPU-minutes."]}}